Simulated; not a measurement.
{"formula": "Ru5GaAl4", "space_group": "P4/mmm", "property": "orbital make-up of the electronic states", "method": {"name": "r²SCAN, with Löwdin's projections of the states", "program": "our DFT code", "known_error": "In our tests on 61 crystals, our DFT code and VASP agreed within 0.05 eV on a centre and 1 point on a share nine times in ten, but another choice of orbitals often changes a share by 10 to 60% of itself, and typically moves a centre by 0.1 eV, or by 0.3 for an early metal's d and 0.7 for a metal's p."}, "notes": ["Our DFT code projects the states on free atoms' orbitals, made orthogonal by Löwdin's method, and our own script averages over energy, so counts and shares are approximate.", "A shell's centre is the mean energy of the middle 80% of its filled states, over all its element's atoms, and its marks are the means around their 10% and 90% points. Its count includes its share of the bonds, so a formally empty shell has one too.", "Energies are from the Fermi level, and states are counted down to −12 eV, or −17 for Ga 4s, Ga 4p and Al 3p. A shell may have gaps between its marks, so its centre is a mean and needn't be a level. Weight in a distant band can pull a mark far out, and the centre too.", "Densities of states are of both spins, and are converged to about 5%, except beside narrow peaks and in dips. Those at the Fermi level are averaged over about 0.1 eV, so beside a steep edge they take in its tail.", "The rest of the states lies in shells that aren't named, such as most elements' outer s, or in no orbital, as between the atoms. Most metals' empty p shells aren't projected on, so their neighbours' counts and shares take in part of that weight."], "values": {"filled_shells": {"Ru 4d": {"electrons_per_atom": 7.6, "centre_eV": -2.12, "lower_mark_eV": -4.8, "upper_mark_eV": -0.5}, "Ga 4s": {"electrons_per_atom": 0.9, "centre_eV": -7.46, "lower_mark_eV": -9.6, "upper_mark_eV": -4.6}, "Ga 4p": {"electrons_per_atom": 2.0, "centre_eV": -3.92, "lower_mark_eV": -7.7, "upper_mark_eV": -1.1}, "Al 3p": {"electrons_per_atom": 2.0, "centre_eV": -3.7, "lower_mark_eV": -7.1, "upper_mark_eV": -1.0}}, "states_at_the_fermi_level_per_eV_per_atom": 0.78, "mean_states_per_eV_per_atom_in_ranges_from_the_fermi_level": {"−1.5 to 0 eV": 1.18, "−0.3 to 0 eV": 0.86, "0 to 0.3 eV": 0.68, "0 to 1.5 eV": 0.28}, "shares_at_the_fermi_level_percent": {"Ru 4d": 87, "Al 3p": 8, "Ga 4p": 2, "the rest": 4}, "states_at_the_fermi_level_per_eV_per_atom_of_its_element": {"Ru 4d": 1.35, "Ga 4s": 0.01, "Ga 4p": 0.13, "Al 3p": 0.15}}, "structure": {"cell": {"a": 2.986, "c": 14.923}, "sites": [["Ru", "1a", 0, 0, 0], ["Ru", "2g", 0, 0, 0.1995], ["Ru", "2g", 0, 0, 0.3998], ["Ga", "1d", 0.5, 0.5, 0.5], ["Al", "2h", 0.5, 0.5, 0.0997], ["Al", "2h", 0.5, 0.5, 0.2989]], "relaxed_in": "r²SCAN", "starting_structure": "a calculated one from the Open Quantum Materials Database"}, "ground_state": {"method": "r²SCAN", "program": "our DFT code", "energy_above_hull_meV_per_atom": 2, "magnetic_order": "none"}, "notes_on_the_results": {"notes": ["Within 1.5 eV of the Fermi level the density of states, per eV and atom and averaged over about 0.1 eV, is highest (1.54) at −0.90 eV. It stays above half of that from −2.08 to +0.03 eV, which reaches beyond those 1.5 eV. Within 1.5 eV of the Fermi level it is lowest (0.11) at the upper end of that range."]}, "run_times": {"this_property": ["Our DFT code, r²SCAN single point with density of states (10 atoms, 432 k-points, 2,420-point k-mesh for the density of states): 11 s on 16 vCPUs (AMD EPYC)."]}}